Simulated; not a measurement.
{"formula": "Cs2CrF6", "space_group": "Fm-3m", "property": "electronic permittivity and Born charges", "method": {"name": "HSE06 perturbation theory, with the ions held, on the structure from r²SCAN+U (U = 1 eV on Cr), in its magnetic order and averaged over that order's domains", "program": "dft", "known_error": "In our tests of HSE06 on 15 magnetic insulators, beside four in which it gave no value or didn't finish, the electronic permittivity was typically 6% from the measured one, and no crystal's mean error was much over 10%, except in two compounds of Eu, whose values were 20 and 51% too high."}, "notes": ["The indices and the reflectance, at normal incidence, hold well below the gap and above the vibrations, and the polarisability is by Clausius and Mossotti's relation.", "Tensors have x along a and y in the plane of a and b, and a Born tensor is that of the atom at its site's listed position, with a row for each direction of the field.", "The structure's stability wasn't tested in HSE06.", "The remaining notes are on the crystal's structure and ground state.", "In our tests on five chlorides and bromides, the gap in r²SCAN with a U was up to 1.5 eV too narrow. We have tested no fluoride, whose gap may be several eV too narrow.", "r²SCAN+U can choose the wrong magnetic order, or give one to a crystal that really has none."], "caution": "Some of these results are doubtful; see the notes after them.", "values": {"electronic_permittivity": 2.15, "refractive_index": 1.47, "principal_refractive_indices": [1.467, 1.467, 1.467], "birefringence": 0.0, "reflectance_below_the_gap": 0.036, "electronic_polarisability_Å3_per_formula_unit": 11.9, "electronic_permittivity_tensor": [[2.15, 0, 0], [0, 2.15, 0], [0, 0, 2.15]], "born_charges_e": [{"site": "Cs", "mean": 1.31}, {"site": "Cr", "mean": 3.61}, {"site": "F", "mean": -1.04, "tensor": [[-1.61, 0, 0], [0, -0.75, 0], [0, 0, -0.75]]}]}, "structure": {"cell": {"a": 8.959}, "sites": [["Cs", "8c", 0.25, 0.25, 0.25], ["Cr", "4a", 0, 0, 0], ["F", "24e", 0.2044, 0, 0]], "relaxed_in": "r²SCAN+U (U = 1 eV on Cr)", "starting_structure": "a calculated one from the Materials Project"}, "ground_state": {"method": "r²SCAN+U", "program": "dft", "energy_above_hull_meV_per_atom": 0, "magnetic_order": "ferromagnetic", "kind_of_order_is_decided_in_this_method": false}, "notes_on_the_results": {"notes": ["Where the gap without exact exchange is narrow or closed, as it is here, HSE06's electronic permittivity can be far off.", "The remaining notes are on the crystal's structure and ground state.", "The magnetic order is undecided, since the lowest states are too close to rank with confidence."]}, "run_times": {"this_property": ["HSE06 single point (9 atoms, 50 k-points, spin-polarised): 67 s on 16 vCPUs (AMD EPYC).", "HSE06 DFPT permittivity and Born charges with their ground state (9 atoms, 50 k-points, further k-points of its own for the field's response, spin-polarised): 1.9 min on 32 vCPUs (AMD EPYC).", "Together these used 80 vCPU-minutes."]}}